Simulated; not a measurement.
{"formula": "Tl2PrPmS4", "space_group": "P2/m", "property": "band gap", "method": {"name": "HSE06, without phonons or spin–orbit coupling, but for the values that name the coupling", "program": "our DFT code", "known_error": "In our tests on six semiconductors with 4f electrons in the core, HSE06's gap was narrower than the measured one, mostly an edge of absorption, by 0.35 eV on average and by up to 0.6."}, "notes": ["Real 4f levels can lie within the gap, and absorb light below it.", "Coordinates of k are in the reciprocal axes of the conventional cell.", "The remaining notes are on the crystal's structure and ground state.", "Pr and Pm are calculated as trivalent, with their 4f electrons held in the core, so those moments and levels are left out. Their PAW files are pslibrary's, regenerated with an added f projector that was set by agreement with VASP.", "The ground state's values with spin–orbit coupling are our DFT code's without it, plus the changes that VASP finds in r²SCAN, since our DFT code can't add it with our PAW files that hold 4f electrons in the core."], "structure": {"cell": {"a": 7.184, "b": 4.147, "c": 7.805, "beta": 107.86}, "sites": [["Tl", "1a", 0, 0, 0], ["Tl", "1e", 0.5, 0.5, 0], ["Pr", "1f", 0, 0.5, 0.5], ["Pm", "1g", 0.5, 0, 0.5], ["S", "2m", 0.2398, 0, 0.7084], ["S", "2n", 0.268, 0.5, 0.2932]], "relaxed_in": "r²SCAN+rVV10", "starting_structure": "a calculated one from the Alexandria database"}, "values": {"band_gap_eV": 2.11, "gap_type": "indirect", "valence_top_at": "zone-boundary point k = (0, 0, 0.5)", "conduction_bottom_at": "zone-boundary point k = (0.5, 0.5, −0.5)", "least_direct_gap_eV": 2.24, "least_direct_gap_at": "zone-boundary point k = (0, 0, 0.5)", "band_gap_with_spin_orbit_eV": 2.1, "least_direct_gap_with_spin_orbit_eV": 2.23}, "ground_state": {"method": "r²SCAN+rVV10", "program": "our DFT code", "energy_above_hull_meV_per_atom": 1, "band_gap_eV": 1.7, "band_gap_with_spin_orbit_eV": 1.69, "magnetic_order_without_4f_moments": "none"}, "notes_on_the_results": {"notes": ["The gap with spin–orbit coupling is HSE06's, less the 0.01 eV that the coupling takes from the gap in VASP's r²SCAN on this structure. That is only an estimate. The least direct gap with it is estimated in the same way. The coupling can't be added in our DFT code, since our PAW files with 4f electrons in the core are only scalar-relativistic."]}, "run_times": {"this_property": ["Our DFT code, HSE06 single point with band energies (8 atoms, 50 k-points, bands at 6 k-points): 5.4 min on 16 vCPUs (Intel Xeon)."]}}